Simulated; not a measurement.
{"formula": "CaCrO3", "space_group": "Pnma", "property": "altermagnetism and spin splitting", "method": {"name": "r²SCAN+U (U = 1 eV on Cr)", "program": "dft", "known_error": "Its classing of a given order agreed with a second analysis for all 137 antiferromagnets in our tests, and r²SCAN overstated the largest splitting by 40% in the one metal that we set against photoemission (Yang et al., arXiv:2405.12575)."}, "notes": ["These values belong to the calculated collinear order, which may well not be the real one, and another order would have others.", "A mean splitting is over a k-mesh with points where symmetry allows no splitting, which in our tests made it typically 5% too low, and can hide most of a small one.", "The remaining notes are on the crystal's structure and ground state.", "r²SCAN+U can choose the wrong magnetic order, or give one to a crystal that really has none."], "structure": {"cell": {"a": 5.377, "b": 7.401, "c": 5.272}, "sites": [["Ca", "4c", 0.0399, 0.25, 0.4931], ["Cr", "4a", 0, 0, 0], ["O", "4c", 0.4861, 0.25, 0.5682], ["O", "8d", 0.2065, 0.536, 0.7177]], "relaxed_in": "r²SCAN+U (U = 1 eV on Cr)", "starting_structure": "a calculated one from the Materials Project"}, "values": {"is_altermagnet": true, "largest_spin_moment_within_a_sphere_μB": 1.63, "wave_type": "d", "mean_splitting_in_the_top_1_eV_of_filled_states_eV": 0.014, "mean_splitting_in_the_bottom_1_eV_of_empty_states_eV": 0.012, "largest_splitting_in_those_filled_states_eV": 0.143, "is_clearly_below_other_sorts_of_order": false, "best_other_order_less_best_altermagnet_meV_per_magnetic_atom": null}, "measured": ["Measured: ordered moment 1.38 μB (orthorhombic GdFeO3-type perovskite, powder, for Cr, 1.8 K, zero-field muon spin rotation).", "Measured: ordered moment 1.2 μB (perovskite, for Cr, quoted experimental value).", "Measured: ordered moment 1.09 μB (orthorhombic perovskite, for Cr)."], "ground_state": {"method": "r²SCAN+U", "program": "dft", "energy_above_hull_meV_per_atom": 46, "magnetic_order": "antiferromagnetic"}, "notes_on_the_results": {"notes": ["In the calculated order, spins are opposed in all of the Cr–Cr pairs at 3.70 Å and in all at 3.76 Å. The real crystal's pattern can be another.", "It is an altermagnet, of d-wave type. No translation or inversion takes one spin's atoms to the other's, but a twofold screw rotation does. So the two spins' bands are split, with a sign that changes across two surfaces through Γ. Of the orders that were searched, the best that isn't an altermagnet came out no higher than it. That compares the best order of each sort on the structure and k-points of the search's rougher runs, and so leaves out what each gains by relaxing.", "The splittings leave out spin–orbit coupling, and are between each band and the same band of the other spin at its k-point. The largest splitting found in the top 1 eV of the filled states is 0.14 eV, between −0.62 and −0.48 eV from the valence top, at a point near k = (0, 0.2, 0.14). Bands are paired in order of energy, which understates a splitting where they cross. Here k is in the reciprocal axes of the conventional cell.", "The remaining notes are on the crystal's structure and ground state.", "In our tests on oxides of tetravalent or pentavalent Cr, so narrow a gap in r²SCAN with a U was typically a quarter of HSE06's. So it may be several times too narrow, though the only one that we could set against measurement was too wide."]}}